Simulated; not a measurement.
{"formula": "AgZnF3", "space_group": "R-3", "property": "effective masses", "method": {"name": "r²SCAN without spin–orbit coupling or phonons, as the bare bands' conductivity masses, averaged over each edge's carriers at 300 K", "program": "The DFT code and BoltzTraP2 26.3.1"}, "notes": ["A carrier's mass is the harmonic mean over directions.", "The distance to the next band is the least at one k-point, among the states within 0.1 eV of the edge.", "Spin–orbit coupling splits a degenerate valence top, and can make the holes' density-of-states mass lighter.", "The remaining notes are on the crystal's structure and ground state.", "r²SCAN puts Cu's and Ag's filled d levels too high, so such a compound's gap is typically 1 to 2 eV too narrow, and can close."], "caution": "Some of these results are doubtful; see the notes after them.", "values": {"electron_mass_mₑ": 0.48, "electron_masses_by_direction_mₑ": {"in the ab plane": 0.49, "along c": 0.46}, "electron_density_of_states_mass_mₑ": 0.47, "effective_density_of_conduction_states_at_300_K_per_cm3": 8.1e+18, "conduction_bottom_at": "Γ", "distance_to_the_next_conduction_band_eV": "over 5", "hole_mass_mₑ": 5.3, "hole_masses_by_direction_mₑ": {"in the ab plane": 7.4, "along c": 3.4}, "hole_density_of_states_mass_mₑ": 13, "effective_density_of_valence_states_at_300_K_per_cm3": 1.2e+21, "valence_top_at": "Γ", "distance_to_the_next_valence_band_eV": 0.0}, "structure": {"cell": {"a": 5.384, "c": 16.433}, "sites": [["Ag", "6c", 0, 0, 0.1438], ["Zn", "6c", 0, 0, 0.3402], ["F", "18f", 0.01, 0.3873, 0.9305]], "relaxed_in": "r²SCAN", "starting_structure": "a calculated one from the Alexandria database"}, "ground_state": {"method": "r²SCAN", "program": "dft", "energy_above_hull_meV_per_atom": 27, "magnetic_order": "none"}, "notes_on_the_results": {"notes": ["Electrons, whose edge lies at Γ: 0.49 mₑ in the ab plane and 0.46 along c, with a harmonic mean of 0.48. Their density-of-states mass, with all bands and valleys, is 0.47 mₑ. At the edge's own wavevector, the next band lies 5.59 eV higher. Among the states within 0.1 eV of the edge, that vertical distance falls to about 5.25 eV.", "Two bands meet at the valence top, to within 5 meV.", "The gap of these bands, 1.82 eV, is well under HSE06's with spin–orbit coupling, 3.29, so their edges may be other states than the real ones, or have other shapes.", "The remaining notes are on the crystal's structure and ground state.", "The crystal lies 27 meV per atom above another structure of this formula, one built by analogy in space group R-3c."], "on_the_method": {"known_error": "We have no test on bands as narrow as its holes', whose masses depend strongly on the functional, and whose real carriers often hop as small polarons."}}, "run_times": {"this_property": ["r²SCAN single point with band energies, 3 runs (10 atoms, 81 k-points): from 6 s (bands at 1 k-point) to 16 s (bands at 122 k-points) on 4 vCPUs (AMD EPYC), summing to 32 s.", "r²SCAN single point with band energies, 3 runs (10 atoms, 81 k-points): from 9 s (bands at 283 k-points) to 10 s (bands at 320 k-points) on 16 vCPUs (AMD EPYC), summing to 28 s.", "BoltzTraP2, band interpolation and Boltzmann transport (10 atoms, 5 bands, 455 irreducible k-points): 11 s on 4 vCPUs (AMD EPYC).", "Together these used 10 vCPU-minutes."]}}